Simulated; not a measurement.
{"formula": "Sc2CuIn8", "space_group": "P4/mmm", "property": "relaxed structure and formation energy", "method": {"name": "r²SCAN", "program": "dft", "known_error": "On alloys and other crystals with few anions or none in our tests, it missed measured formation enthalpies by 0.05 eV per atom and volumes by 1.5% on average. Its competing phases and elements may have used any of our builds. Put on one zero, their energies agreed within 0.13 meV per atom in nine of ten, but about one magnetic run in fifty ended in another state."}, "notes": ["A learned potential took the relaxation's first steps, and DFT finished it. No distortion of lower symmetry was looked for, except any that an order of spins or orbitals brings, so the crystal may be unstable against one.", "The hull is built from a list of measured and predicted phases of these elements, in the same method. Most of those were relaxed by a learned potential and then loosely by DFT, which in a few left the potential's cell as it was.", "In our tests the cohesive energies of 22 transition metals missed by 0.4 eV per atom on average, and a compound carries its elements' errors in proportion.", "The states at the Fermi level are averaged over about 0.1 eV.", "A label such as In1 counts that element's sites, in the structure's order.", "The formation energy is relative to hcp Sc (ferromagnetic in r²SCAN, unlike the real metal; the moments lower that metal by about 40 meV per Sc atom), fcc Cu and tetragonal In.", "Our list of phases has no other structure of this formula, so none was compared."], "structure": {"cell": {"a": 4.561, "c": 11.764}, "sites": [["Sc", "2g", 0, 0, 0.3151], ["Cu", "1a", 0, 0, 0], ["In", "2e", 0, 0.5, 0.5], ["In", "2h", 0.5, 0.5, 0.3098], ["In", "4i", 0, 0.5, 0.1281]], "relaxed_in": "r²SCAN", "before_relaxation": {"source": "a calculated one from the Alexandria database", "space_group": "P4/mmm", "cell": {"a": 4.593, "c": 12.015}, "sites": [["Sc", "2g", 0, 0, 0.312], ["Cu", "1a", 0, 0, 0], ["In", "2e", 0, 0.5, 0.5], ["In", "2h", 0.5, 0.5, 0.3109], ["In", "4i", 0, 0.5, 0.1287]]}}, "values": {"formation_energy_eV_per_atom": -0.284, "energy_above_hull_meV_per_atom": 25, "cohesive_energy_eV_per_atom": 3.12, "band_gap_eV": 0.0, "states_at_fermi_level_per_eV_per_atom": 0.39, "unenhanced_sommerfeld_coefficient_mJ_per_K2_per_mol_of_atoms": 0.91, "density_g_per_cm3": 7.27, "volume_Å3_per_atom": 22.25, "magnetic_order": "none", "dimensions_of_bonding": 3, "is_polar": false, "nearest_neighbours_Å": {"Cu–In": 2.73, "In–In": 3.01, "Sc–In": 3.15}, "neighbours": {"Sc": "12 In (4 at 3.15, 4 at 3.17 and 4 at 3.23 Å)", "Cu": "8 In at 2.73 Å [cube]", "In1": "4 Sc at 3.15 Å and 8 In (4 at 3.19 and 4 at 3.23 Å) [cuboctahedron]", "In2": "8 In (4 at 3.13 and 4 at 3.19 Å) and 4 Sc at 3.23 Å [cuboctahedron]", "In3": "2 Cu at 2.73 Å (113° apart), 7 In (1 at 3.01, 2 at 3.13 and 4 at 3.23 Å) and 2 Sc at 3.17 Å"}, "shortest_distances_of_other_pairs_Å": {"Sc–Cu": 3.71}, "lowest_mixture_of_other_formulas": [{"formula": "ScIn3", "space_group": "Pm-3m", "share_of_atoms": 0.727, "formation_energy_eV_per_atom": -0.396, "structure_is_from": "the Materials Project"}, {"formula": "CuIn2", "space_group": "Fm-3m", "share_of_atoms": 0.273, "formation_energy_eV_per_atom": -0.078, "structure_is_by_analogy": true}], "energy_above_that_mixture_meV_per_atom": 25}, "notes_on_the_results": {"notes": ["The relaxed crystal is itself among the listed phases, one from Alexandria.", "No lower state came from starting with parallel or opposed spins."]}, "run_times": {"relaxation_and_ground_state": ["The learned potential PET-MAD, first guess at the structure, which DFT may not use (11 atoms): 11 s on 4 vCPUs (AMD EPYC).", "r²SCAN single point, 6 runs (11 atoms): from 5 s (128 k-points, light settings) to 18 s (384 k-points) on 4 vCPUs (AMD EPYC), summing to 71 s.", "r²SCAN single point, 4 runs (22 atoms, 64 k-points, spin-polarised, light settings): 11 to 15 s each on 16 vCPUs (AMD EPYC), summing to 53 s.", "r²SCAN relaxation, 2 runs (11 atoms): 9 s (144 k-points, 4 steps) and 15 s (384 k-points, 5 steps) on 16 vCPUs (AMD EPYC).", "r²SCAN single point with band energies (11 atoms, 196 k-points, bands at 93 k-points): 10 s on 16 vCPUs (AMD EPYC).", "Together these used 29 vCPU-minutes."]}}